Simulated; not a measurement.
{"formula": "AgAlS2", "space_group": "I-42d", "property": "infrared spectrum", "method": {"name": "r²SCAN, from the harmonic vibrations at Γ and the Born charges", "program": "dft", "known_error": "In our tests of r²SCAN on 200 measured infrared and Raman lines of 41 crystals, half of the frequencies were within 1.6% and nine in ten within 7%, soft ones worst, but no intensity was compared with a measurement."}, "notes": ["By symmetry, the optical modes are A1 + 3B1, seen in Raman spectra alone; 3B2 + 6E, seen in both Raman and infrared spectra; and 2A2, seen in neither.", "The lines are at their harmonic, transverse frequencies. Stability away from Γ wasn't calculated. Only some are described one by one, mostly the strongest. Intensities are areas, averaged over directions and for a mole of the formula as it's written. A relative one has the largest as 100. Brackets give the direction of the field that is absorbed. Only the main shares of the kinetic energy are given. A line with no motion named may still stretch bonds.", "The remaining notes are on the crystal's structure and ground state.", "r²SCAN puts Cu's and Ag's filled d levels too high, so such a compound's gap is typically 0.6 to 1.1 eV too narrow, and can close."], "values": {"infrared_active_lines": 9, "strongest_line_cm-1": 441, "its_intensity_km_per_mol": 563, "total_intensity_km_per_mol": 1470, "highest_polar_longitudinal_frequency_cm-1": 492, "lines": [{"frequency_cm-1": 37, "symmetry": "E (⊥ c)", "relative_intensity": 0, "raman_active": true, "kinetic_energy": "Ag 84%"}, {"frequency_cm-1": 115, "symmetry": "E (⊥ c)", "relative_intensity": 4, "raman_active": true, "kinetic_energy": "Ag 43%, S 33%, Al 24%"}, {"frequency_cm-1": 218, "symmetry": "E (⊥ c)", "relative_intensity": 12, "raman_active": true, "kinetic_energy": "S 75%, Al 18%"}, {"frequency_cm-1": 225, "symmetry": "B2 (∥ c)", "relative_intensity": 17, "raman_active": true, "kinetic_energy": "S 83%"}, {"frequency_cm-1": 426, "symmetry": "E (⊥ c)", "relative_intensity": 60, "raman_active": true, "kinetic_energy": "Al 71%, S 29%", "motion": "stretches Al–S"}, {"frequency_cm-1": 440, "symmetry": "B2 (∥ c)", "relative_intensity": 68, "raman_active": true, "kinetic_energy": "S 55%, Al 45%", "motion": "stretches Al–S"}, {"frequency_cm-1": 441, "symmetry": "E (⊥ c)", "relative_intensity": 100, "raman_active": true, "kinetic_energy": "S 52%, Al 48%", "motion": "stretches Al–S"}], "all_absorbing_lines_cm-1": [37, 76, 115, 215, 218, 225, 426, 440, 441], "their_relative_intensities": [0, 0, 4, 0, 12, 17, 60, 68, 100]}, "structure": {"cell": {"a": 5.731, "c": 10.342}, "sites": [["Ag", "4a", 0, 0, 0], ["Al", "4b", 0, 0, 0.5], ["S", "8d", 0.2952, 0.25, 0.125]], "relaxed_in": "r²SCAN", "starting_structure": "a measured one from the Crystallography Open Database"}, "ground_state": {"method": "r²SCAN", "program": "dft", "energy_above_hull_meV_per_atom": 0, "magnetic_order": "none"}, "notes_on_the_results": {"notes": ["The Born charges, as means over directions and each element's atoms, are 1.02 for Ag, 2.67 for Al and −1.84 for S."]}, "run_times": {"this_property": ["r²SCAN DFPT Γ-point phonons, permittivity and Born charges with their ground state (8 atoms, 5×5×5 k-mesh, 6×6×6 k-mesh for the field's response in a reduced basis): 2.1 min on 16 vCPUs (AMD EPYC)."]}}